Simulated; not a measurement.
{"material": "amorphous SiO₂/largely crystalline HfO₂ with an oxide layer of 50% Bi and 50% Ge", "family": "dipole layers between amorphous silica and largely crystalline hafnia", "design": {"dopant": "Ge", "codopant": "Bi", "share": 50}, "added_cations_1e14_per_cm2": {"Bi": 3.63, "Ge": 3.63}, "method": "Learned potentials made this structure. NEP89 quenched the two films, and PET-MAD relaxed them, and then, with every mass set to 25 u, melted the middle of the stack at 5000 K, held it at 3200 K for 4.5 ps, cooled it to 1400 K in 9 ps and then to 100 K, and relaxed it. r²SCAN at 500 eV (PAW, Γ point, dipole correction) then relaxed it for up to 12 steps, towards 0.12 eV/Å. Atoms tagged 0 stayed where the potentials put them, and those tagged 2 moved as one body. The undoped stacks' and crystalline oxides' values were calculated beforehand in the DFT code, with the same PAW files. A threshold shift is the vacuum step of a blank, which is the same stack with a layer of HfO₂, less this stack's.", "check_against_measurements": "This method missed its check: for six elements, differences between mean shifts were 0.32 V off, where 0.25 was allowed and predicting no change gives 0.44. That supports a large change's direction, and not its size. The other quantities are unchecked. No measured shift was compared for Bi. No measured shift was compared for Ge.", "limits": "There is no silicon channel, gate metal or fixed charge, and the layer was put at the interface by hand. The potentials have no explicit long-range electrostatics. PET-MAD's energies favour large dipoles more than r²SCAN's do, so it probably exaggerates differences between layers. The slab's free faces can set its gap. The melt's height is fixed by an assumed volume for each oxide, which the added thickness mostly repeats.", "note": "This is one small glass. Its step scatters from glass to glass by 0.6 to 1.2 V, depending on the layer, so only the mean of many is a prediction. A state's shares are as the DFT code divides it among the atoms, and another division would give other shares.", "zero_of_the_shifts": "The blank only adds HfO₂ to HfO₂, which should shift nothing, yet its vacuum step lies 0.26 ± 0.05 V from that of the stack with no layer, for an unknown cause. So the zero of these shifts is unsure by about that much, and those from the blank were mostly more negative than the measured ones.", "threshold_shift_of_all_cells_V": {"mean": -0.493, "standard_error": 0.067, "cells": 128, "mean_from_the_stack_with_no_layer": -0.228}, "r2SCAN": {"vacuum_step_hafnia_less_silica_eV": -2.695, "slab_gap_eV": 3.539, "highest_filled_state_shares": {"O": 0.96, "Si": 0.03, "Hf": 0.0, "Ge": 0.0, "Bi": 0.01}, "lowest_empty_state_shares": {"O": 0.39, "Si": 0.0, "Hf": 0.59, "Ge": 0.0, "Bi": 0.01}, "threshold_shift_V": 1.124, "largest_force_left_eV_per_angstrom": 0.097, "dopants": {"Bi": {"effective_coordination_number": 3.15, "oxygen_bond_angstrom": 2.127, "share_of_its_oxygens_on_Si": 0.67, "share_of_its_oxygens_on_Hf": 0.17}, "Ge": {"effective_coordination_number": 4.22, "oxygen_bond_angstrom": 1.776, "share_of_its_oxygens_on_Si": 0.5, "share_of_its_oxygens_on_Hf": 0.31}}, "Si_O_Si_bridges": 39, "oxygens_on_one_Si": 18, "O_O_bonds": 0}, "structure_from_the_learned_potentials": {"cell_angstrom": [10.5, 10.5, 29.0], "elements": "O Si Si O O Si Si O O Si O O O O O O Si Si O O O O O Si O O O O O Si O O Si Si Si O O O O O Si O Si O O Si O Si O O O O O O Si Si Si O Si O Si O O O O O Si Si Si O O O O O O O Hf O O Hf Hf O Hf O Hf O O Hf O O O Hf O O Hf O Hf O O Hf O O O O Hf O O O Hf Hf O O O Hf O Hf O Hf O O O Hf O Hf O Hf O O O Hf O O Hf O O Hf O Hf O O O Hf O O O O Ge Bi Bi Bi O O O O O Ge O O Ge O O Ge Bi O O O", "tags": "0111011010010010000011001111000001011000110100110100011000110100110110001221211212112121121222211112112222122112222121112112211212111221221121221111111111111111111111", "positions_angstrom": [[3.617, 1.126, 7.146], [9.525, 4.025, 11.394], [6.361, 0.877, 13.61], [5.838, 9.84, 13.678], [2.63, 7.328, 5.319], [5.545, 5.604, 11.898], [1.156, 1.958, 10.498], [6.095, 4.151, 5.556], [6.256, 6.512, 13.047], [1.507, 3.139, 5.942], [9.418, 0.23, 5.773], [1.949, 8.374, 9.703], [2.141, 4.634, 5.703], [0.182, 6.115, 5.765], [6.209, 2.842, 9.874], [10.441, 2.784, 5.609], [6.279, 2.517, 5.746], [1.749, 6.162, 6.095], [7.219, 9.412, 6.624], [8.988, 1.961, 7.696], [1.525, 0.875, 18.439], [9.95, 4.743, 12.811], [2.459, 2.173, 5.045], [8.832, 9.543, 6.725], [8.774, 5.107, 10.457], [4.583, 8.321, 10.93], [5.894, 6.142, 10.39], [1.923, 7.89, 12.247], [9.32, 8.074, 6.329], [2.61, 7.685, 8.414], [4.846, 8.746, 6.086], [6.202, 2.205, 7.345], [6.778, 5.261, 6.546], [1.401, 1.538, 13.546], [9.443, 6.507, 6.701], [8.182, 0.697, 10.079], [6.188, 1.457, 12.095], [1.699, 2.822, 7.537], [9.465, 6.393, 8.332], [7.808, 2.2, 5.294], [0.95, 8.163, 10.962], [10.437, 9.353, 11.274], [3.26, 8.761, 5.862], [0.162, 6.78, 10.669], [5.09, 1.649, 5.03], [9.194, 1.832, 6.071], [0.225, 1.156, 9.484], [1.496, 5.179, 16.767], [9.324, 9.931, 8.224], [8.22, 7.749, 10.292], [3.969, 6.852, 8.728], [2.619, 8.9, 7.34], [6.53, 4.688, 8.046], [1.199, 1.249, 11.947], [6.732, 2.808, 11.39], [3.077, 2.262, 8.173], [6.088, 8.315, 6.992], [6.265, 6.781, 6.502], [9.231, 6.563, 9.913], [8.341, 2.94, 11.633], [3.602, 1.123, 5.515], [2.62, 1.952, 9.732], [8.343, 5.433, 6.202], [1.749, 6.509, 7.702], [5.73, 7.526, 15.795], [0.064, 1.293, 14.461], [5.746, 3.326, 8.423], [9.261, 0.889, 8.905], [5.173, 7.412, 9.683], [5.972, 8.356, 8.625], [3.092, 10.142, 5.012], [4.138, 3.494, 8.273], [4.155, 7.982, 13.857], [0.332, 7.903, 21.964], [0.381, 9.654, 23.919], [7.964, 0.951, 13.839], [1.746, 9.652, 22.444], [4.05, 1.123, 18.828], [7.356, 8.031, 18.461], [6.995, 2.646, 22.463], [0.199, 7.882, 19.858], [5.584, 0.901, 21.974], [8.225, 2.702, 18.126], [6.503, 2.647, 20.27], [9.587, 4.397, 23.555], [10.172, 8.618, 17.837], [8.439, 9.65, 23.984], [0.168, 4.482, 19.789], [1.373, 6.191, 20.314], [8.107, 4.396, 22.176], [0.62, 4.734, 15.508], [6.995, 6.147, 22.462], [3.182, 9.651, 23.979], [8.441, 6.15, 23.984], [1.746, 2.652, 22.442], [9.398, 2.774, 19.998], [5.888, 7.949, 19.856], [6.767, 4.363, 18.189], [8.703, 10.122, 16.172], [6.998, 9.648, 22.458], [1.675, 9.377, 20.25], [6.92, 9.696, 20.376], [5.625, 2.646, 23.935], [5.58, 4.395, 21.976], [1.745, 6.153, 22.444], [2.861, 7.903, 22.16], [1.37, 4.178, 18.056], [8.11, 7.898, 22.171], [9.585, 7.899, 23.554], [5.586, 4.414, 19.833], [6.758, 6.099, 20.32], [5.581, 7.892, 21.976], [8.44, 2.646, 23.988], [9.587, 0.899, 23.553], [5.626, 6.144, 23.935], [2.869, 9.906, 18.755], [0.33, 4.401, 21.963], [5.731, 0.76, 19.838], [0.406, 3.416, 10.755], [3.064, 8.662, 17.252], [0.382, 2.652, 23.92], [2.692, 2.624, 18.364], [6.94, 0.882, 18.259], [4.328, 4.4, 23.557], [5.625, 9.648, 23.926], [4.15, 7.075, 16.845], [9.593, 9.696, 19.943], [2.864, 0.9, 22.158], [3.129, 2.444, 16.492], [4.329, 7.899, 23.557], [4.513, 9.396, 19.763], [9.474, 1.095, 18.185], [0.051, 1.083, 19.864], [2.86, 4.404, 22.16], [0.381, 6.15, 23.921], [8.429, 9.853, 18.133], [0.335, 0.906, 21.962], [4.33, 0.899, 23.555], [8.644, 6.634, 16.588], [9.388, 6.341, 19.806], [8.112, 0.898, 22.168], [7.995, 5.998, 18.394], [3.183, 2.651, 23.971], [3.183, 6.153, 23.976], [3.92, 5.851, 12.068], [9.311, 4.461, 18.187], [9.002, 1.093, 15.242], [8.364, 9.544, 11.424], [8.507, 6.222, 14.362], [1.447, 5.017, 13.576], [4.863, 6.658, 18.631], [7.794, 8.145, 14.064], [3.024, 5.532, 16.329], [3.873, 3.908, 19.283], [8.505, 2.497, 16.185], [5.988, 8.09, 14.102], [6.023, 4.094, 12.116], [5.484, 1.746, 14.647], [3.624, 7.616, 12.255], [0.911, 6.57, 17.416], [1.941, 3.059, 13.617], [10.224, 7.497, 16.482], [3.926, 0.738, 15.594], [1.456, 2.732, 20.27], [10.378, 7.384, 14.765], [2.574, 0.556, 14.056]]}, "structure_after_r2SCAN": {"cell_angstrom": [10.5, 10.5, 29.0], "elements": "O Si Si O O Si Si O O Si O O O O O O Si Si O O O O O Si O O O O O Si O O Si Si Si O O O O O Si O Si O O Si O Si O O O O O O Si Si Si O Si O Si O O O O O Si Si Si O O O O O O O Hf O O Hf Hf O Hf O Hf O O Hf O O O Hf O O Hf O Hf O O Hf O O O O Hf O O O Hf Hf O O O Hf O Hf O Hf O O O Hf O Hf O Hf O O O Hf O O Hf O O Hf O Hf O O O Hf O O O O Ge Bi Bi Bi O O O O O Ge O O Ge O O Ge Bi O O O", "tags": "0111011010010010000011001111000001011000110100110100011000110100110110001221211212112121121222211112112222122112222121112112211212111221221121221111111111111111111111", "positions_angstrom": [[3.617, 1.126, 7.146], [9.638, 4.02, 11.401], [6.672, 0.906, 13.622], [6.118, 9.877, 13.716], [2.63, 7.328, 5.319], [5.692, 5.625, 11.885], [1.212, 1.916, 10.475], [6.095, 4.151, 5.556], [6.482, 6.558, 12.962], [1.507, 3.139, 5.942], [9.418, 0.23, 5.773], [1.994, 8.393, 9.717], [2.141, 4.634, 5.703], [0.182, 6.115, 5.765], [6.234, 2.84, 9.877], [10.441, 2.784, 5.609], [6.279, 2.517, 5.746], [1.749, 6.162, 6.095], [7.219, 9.412, 6.624], [8.988, 1.961, 7.696], [2.139, 0.855, 18.361], [10.1, 4.701, 12.83], [2.459, 2.173, 5.045], [8.832, 9.543, 6.725], [8.884, 5.12, 10.494], [4.661, 8.326, 10.936], [5.935, 6.14, 10.356], [2.067, 7.875, 12.267], [9.32, 8.074, 6.329], [2.61, 7.685, 8.414], [4.846, 8.746, 6.086], [6.202, 2.205, 7.345], [6.778, 5.261, 6.546], [1.696, 1.468, 13.446], [9.443, 6.507, 6.701], [8.214, 0.717, 10.084], [6.373, 1.477, 12.135], [1.699, 2.822, 7.537], [9.465, 6.393, 8.332], [7.808, 2.2, 5.294], [1.051, 8.159, 11.008], [10.53, 9.324, 11.373], [3.26, 8.761, 5.862], [0.253, 6.783, 10.688], [5.09, 1.649, 5.03], [9.194, 1.832, 6.071], [0.243, 1.143, 9.481], [2.042, 5.133, 16.656], [9.324, 9.931, 8.224], [8.306, 7.749, 10.303], [3.969, 6.852, 8.728], [2.619, 8.9, 7.34], [6.53, 4.688, 8.046], [1.326, 1.165, 11.896], [6.842, 2.819, 11.363], [3.077, 2.262, 8.173], [6.088, 8.315, 6.992], [6.265, 6.781, 6.502], [9.318, 6.57, 9.917], [8.451, 2.943, 11.605], [3.602, 1.123, 5.515], [2.664, 1.918, 9.718], [8.343, 5.433, 6.202], [1.749, 6.509, 7.702], [6.205, 7.475, 15.682], [0.448, 1.18, 14.462], [5.746, 3.326, 8.423], [9.272, 0.892, 8.897], [5.187, 7.405, 9.669], [5.972, 8.356, 8.625], [3.092, 10.142, 5.012], [4.138, 3.494, 8.273], [4.418, 8.037, 13.874], [0.97, 7.902, 21.884], [1.018, 9.654, 23.839], [8.285, 0.957, 13.813], [2.384, 9.652, 22.364], [4.668, 1.122, 18.704], [7.944, 8.013, 18.402], [7.633, 2.645, 22.383], [0.835, 7.873, 19.753], [6.222, 0.9, 21.894], [8.811, 2.675, 18.102], [7.134, 2.652, 20.19], [10.225, 4.396, 23.475], [10.725, 8.588, 17.731], [9.077, 9.649, 23.905], [0.785, 4.476, 19.714], [2.016, 6.187, 20.233], [8.744, 4.395, 22.096], [1.121, 4.7, 15.435], [7.633, 6.146, 22.382], [3.82, 9.65, 23.899], [9.079, 6.149, 23.904], [2.384, 2.651, 22.362], [10.039, 2.749, 19.954], [6.486, 7.942, 19.774], [7.37, 4.358, 18.126], [9.126, 10.073, 16.13], [7.636, 9.647, 22.378], [2.314, 9.385, 20.178], [7.538, 9.698, 20.293], [6.263, 2.645, 23.855], [6.217, 4.395, 21.896], [2.383, 6.152, 22.364], [3.499, 7.902, 22.08], [1.954, 4.176, 17.986], [8.747, 7.897, 22.091], [10.223, 7.898, 23.474], [6.19, 4.421, 19.752], [7.384, 6.1, 20.25], [6.219, 7.891, 21.896], [9.078, 2.645, 23.908], [10.225, 0.899, 23.473], [6.264, 6.144, 23.855], [3.5, 9.903, 18.675], [0.967, 4.4, 21.883], [6.327, 0.765, 19.759], [0.514, 3.389, 10.778], [3.624, 8.59, 17.241], [1.02, 2.651, 23.84], [3.284, 2.616, 18.275], [7.54, 0.872, 18.215], [4.966, 4.399, 23.477], [6.262, 9.648, 23.846], [4.682, 7.007, 16.793], [10.23, 9.661, 19.884], [3.501, 0.9, 22.078], [3.542, 2.448, 16.377], [4.966, 7.898, 23.477], [5.133, 9.412, 19.703], [10.068, 1.066, 18.132], [0.682, 1.053, 19.782], [3.497, 4.404, 22.081], [1.019, 6.149, 23.841], [9.005, 9.83, 18.099], [0.972, 0.905, 21.883], [4.967, 0.898, 23.475], [9.167, 6.6, 16.527], [10.028, 6.345, 19.736], [8.75, 0.898, 22.088], [8.604, 5.976, 18.345], [3.82, 2.65, 23.891], [3.82, 6.152, 23.896], [4.08, 5.879, 12.161], [9.907, 4.435, 18.147], [9.371, 1.035, 15.186], [8.454, 9.537, 11.416], [8.823, 6.318, 14.278], [1.684, 4.943, 13.405], [5.466, 6.626, 18.571], [8.108, 8.215, 13.861], [3.581, 5.469, 16.263], [4.501, 3.884, 19.179], [8.962, 2.439, 16.162], [6.283, 8.105, 13.999], [6.156, 4.113, 12.107], [5.854, 1.753, 14.721], [3.779, 7.651, 12.311], [1.453, 6.541, 17.281], [2.206, 3.0, 13.472], [10.741, 7.458, 16.369], [4.228, 0.701, 15.47], [2.096, 2.72, 20.196], [10.764, 7.379, 14.643], [2.944, 0.536, 13.875]]}, "run_times": ["melt and quench of 2 cells with the learned potential PET-MAD, 64 runs (166 atoms): 2,166 to 7,622 s each on 4 vCPUs (AMD EPYC, Intel Xeon).", "r²SCAN relaxation, 128 runs (166 atoms): 136 to 1,329 s each on 16 vCPUs (AMD EPYC, Intel Xeon).", "HSE06 single point, 4 runs (166 atoms): 404 to 640 s each on 16 vCPUs (AMD EPYC, Intel Xeon)."]}